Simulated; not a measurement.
{"formula": "ZrAsP", "space_group": "P4/nmm", "property": "relaxed structure and formation energy", "method": {"name": "r²SCAN", "program": "dft", "known_error": "On compounds other than oxides and halides in our tests, it missed measured formation enthalpies by 0.06 eV per atom and volumes by 1.6% on average. Its competing phases and elements may have used any of our builds. Put on one zero, their energies agreed within 0.13 meV per atom in nine of ten, but about one magnetic run in fifty ended in another state."}, "notes": ["A learned potential took the relaxation's first steps, and DFT finished it. No distortion of lower symmetry was looked for, except any that an order of spins or orbitals brings, so the crystal may be unstable against one.", "The hull is built from a list of measured and predicted phases of these elements, in the same method. Most of those were relaxed by a learned potential and then loosely by DFT, which in a few left the potential's cell as it was.", "In our tests the cohesive energies of 22 transition metals missed by 0.4 eV per atom on average, and a compound carries its elements' errors in proportion.", "The states at the Fermi level are averaged over about 0.1 eV.", "Our list of phases has no other structure of this formula, so none was compared."], "structure": {"origin_choice": 2, "cell": {"a": 3.643, "c": 8.086}, "sites": [["Zr", "2c", 0.25, 0.25, 0.2563], ["As", "2c", 0.25, 0.25, 0.6177], ["P", "2a", 0.75, 0.25, 0]], "relaxed_in": "r²SCAN", "before_relaxation": {"source": "a calculated one from the Alexandria database", "space_group": "P4/nmm", "origin_choice": 2, "cell": {"a": 3.648, "c": 8.128}, "sites": [["Zr", "2c", 0.25, 0.25, 0.2543], ["As", "2c", 0.25, 0.25, 0.6148], ["P", "2a", 0.75, 0.25, 0]]}}, "values": {"formation_energy_eV_per_atom": -0.996, "energy_above_hull_meV_per_atom": 42, "cohesive_energy_eV_per_atom": 4.98, "band_gap_eV": 0.0, "states_at_fermi_level_per_eV_per_atom": 0.35, "unenhanced_sommerfeld_coefficient_mJ_per_K2_per_mol_of_atoms": 0.83, "density_g_per_cm3": 6.1, "volume_Å3_per_atom": 17.89, "magnetic_order": "none", "dimensions_of_bonding": 3, "is_polar": false, "nearest_neighbours_Å": {"P–P": 2.58, "Zr–P": 2.76, "Zr–As": 2.77}, "neighbours": {"Zr": "4 P at 2.76 Å and 5 As (4 at 2.77 and 1 at 2.92 Å)", "As": "5 Zr (4 at 2.77 and 1 at 2.92 Å)", "P": "4 P at 2.58 Å and 4 Zr at 2.76 Å"}, "shortest_distances_of_other_pairs_Å": {"Zr–Zr": 3.64}, "lowest_mixture_of_other_formulas": [{"formula": "ZrP", "space_group": "P6_3/mmc", "share_of_atoms": 0.667, "formation_energy_eV_per_atom": -1.557, "structure_is_from": "the Materials Project"}, {"formula": "As", "share_of_atoms": 0.333}], "energy_above_that_mixture_meV_per_atom": 42}, "notes_on_the_results": {"notes": ["Through its 5 As and 4 P, Zr shares faces with 4 Zr, edges with 8 Zr, and corners with 4 Zr.", "The formation energy is relative to ω-Zr (lower in r²SCAN than its usual form), black As (not its usual form) and black P (measured enthalpies usually start from red P or else from white P, which lies higher).", "No lower state came from starting with parallel spins."]}, "run_times": {"relaxation_and_ground_state": ["The learned potential PET-MAD, first guess at the structure, which DFT may not use (6 atoms): 12 s on 4 vCPUs (AMD EPYC).", "r²SCAN single point, 5 runs (6 atoms): from 7 s (100 k-points, spin-polarised) to 11 s (784 k-points) on 4 vCPUs (AMD EPYC), summing to 44 s.", "r²SCAN relaxation (6 atoms, 384 k-points, 5 steps): 10 s on 4 vCPUs (AMD EPYC).", "r²SCAN relaxation (6 atoms, 784 k-points, 3 steps): 5 s on 16 vCPUs (AMD EPYC).", "r²SCAN single point with band energies (6 atoms, 432 k-points, bands at 205 k-points): 14 s on 4 vCPUs (AMD EPYC).", "Together these used 6.7 vCPU-minutes."]}}